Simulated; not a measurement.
{"material": "amorphous Si₅₃Al₄₇ oxynitride with 50% N", "nominal_atomic_percent": {"Al": 19.49, "N": 29.27, "O": 29.27, "Si": 21.97}, "how_its_cells_were_made": "The learned potential PET-MAD-S 1.6 cooled 6 melts of about 99 atoms (starting temperature 3600 to 4100 K) at 79 to 90 K/ps, with its pressure corrected to DFT's, to 45% of their starting temperature, and then to 300 K in a few ps. VASP, in r²SCAN+rVV10 without spin, then relaxed each glass's atoms and volume at 0 K. Springs kept the hot anions from pairing. So fast a quench leaves more disorder than a real glass has, and the composition may really crystallise or unmix.", "cell": "Number 1 of 6. One cell's values scatter about the glass's.", "atoms_in_the_cell": {"Al": 19, "N": 29, "O": 29, "Si": 22}, "structure": {"method": "A learned potential's quench, last relaxed in r²SCAN+rVV10 by our DFT code.", "cubic_cell_side_angstrom": 10.354, "positions_angstrom": {"Al": [[6.76, 2.58, 3.83], [9.36, 4.28, 10.13], [8.06, 1.79, 8.91], [6.4, 10.22, 6.68], [5.51, 7.74, 1.44], [7.45, 7.99, 6.39], [8.43, 5.19, 4.91], [0.06, 9.5, 2.6], [4.54, 4.53, 1.58], [8.25, 9.23, 0.92], [1.33, 3.12, 1.5], [3.71, 8.17, 6.13], [6.74, 5.94, 10.25], [0.45, 6.76, 2.97], [1.34, 6.65, 7.39], [9.19, 0.52, 6.73], [1.98, 2.29, 8.89], [7.95, 7.06, 2.97], [1.76, 9.54, 7.89]], "N": [[4.7, 0.69, 1.79], [5.69, 4.42, 0.08], [5.25, 7.28, 9.74], [6.01, 3.22, 5.36], [8.34, 3.62, 1.21], [1.24, 3.71, 7.89], [2.88, 7.82, 7.8], [5.57, 8.51, 6.02], [8.48, 8.85, 2.73], [7.19, 6.73, 4.72], [0.24, 2.97, 3.05], [5.05, 1.1, 6.88], [8.36, 5.67, 9.61], [2.38, 0.82, 7.91], [9.97, 2.1, 6.01], [4.72, 10.23, 9.35], [1.15, 9.34, 9.66], [5.66, 8.52, 3.08], [3.83, 2.53, 9.11], [5.76, 3.17, 2.32], [6.8, 0.71, 3.65], [8.07, 9.61, 5.66], [3.76, 5.18, 8.48], [9.31, 5.72, 3.19], [2.26, 9.02, 5.43], [6.45, 9.32, 0.54], [3.15, 3.31, 1.58], [6.78, 1.73, 10.32], [7.55, 1.39, 7.21]], "O": [[1.78, 9.9, 2.75], [0.51, 7.73, 1.45], [3.97, 2.19, 3.93], [6.92, 6.65, 1.54], [0.19, 8.27, 4.0], [4.09, 10.18, 4.2], [1.96, 6.12, 3.36], [0.38, 6.88, 8.99], [6.83, 9.09, 8.07], [0.44, 4.43, 0.75], [8.16, 3.66, 3.9], [6.06, 3.55, 7.99], [9.33, 4.68, 6.32], [1.7, 1.23, 4.62], [9.17, 3.21, 8.62], [2.6, 7.03, 10.31], [3.47, 3.38, 6.31], [1.05, 1.78, 0.05], [0.19, 9.63, 6.76], [8.46, 7.18, 7.47], [2.24, 5.63, 6.33], [8.8, 8.28, 9.94], [4.08, 4.64, 4.04], [0.26, 7.16, 6.19], [4.33, 6.24, 2.13], [9.65, 0.5, 3.82], [9.72, 0.0, 1.08], [9.46, 0.64, 8.89], [4.16, 7.02, 4.69]], "Si": [[1.16, 7.8, 10.3], [6.19, 2.38, 6.83], [5.82, 8.91, 9.31], [9.25, 4.0, 2.63], [2.67, 4.41, 7.25], [4.37, 3.34, 4.99], [10.04, 3.44, 7.1], [5.35, 10.21, 3.19], [0.64, 8.54, 5.55], [5.6, 0.51, 0.34], [2.47, 10.22, 4.19], [0.23, 1.87, 4.41], [8.99, 7.03, 8.95], [6.75, 3.16, 0.9], [3.5, 6.03, 3.57], [4.21, 2.24, 2.33], [4.82, 3.88, 9.0], [5.73, 7.67, 4.55], [0.23, 0.34, 10.07], [4.02, 1.04, 8.22], [8.14, 10.04, 4.0], [3.66, 6.82, 9.05]]}}, "density": {"method": "The volume that VASP's r²SCAN+rVV10 gave after the learned potential's quench.", "known_error": "It was 4% from the measured density (root mean square) in 45 oxide glasses and dense films.", "g_per_cm3": 2.99}, "thermal_conductivity": {"method": "Calculated by the harmonic theory of Allen and Feldman, in r²SCAN+rVV10 without spin, by our plane-wave PAW DFT code. That relaxed the cell's atoms again at its volume, to 0.003 eV/Å, and found its force constants by perturbation theory, at 500 eV and Γ. They were interpolated to 4×4×4 wavevectors, with the long-ranged forces of the Born charges. A mode's diffusivity sums its couplings to the others by the heat flux, and we gave that sum's delta function a Gaussian's standard deviation of 1.7 meV, which is four spacings of the lower half of the modes. The modes have Bose–Einstein statistics, and the structure is frozen at every temperature. Anharmonicity, the long free paths of sound waves, any electrons' heat and a film's interfaces are left out.", "known_error": "It usually reads low, and it failed its check on films. For about 55 bulk oxide glasses at room temperature, it gave a median 0.8 of the measured value, and 0.65 to 1.1 for eight in ten. About a quarter of those were measured as diffusivities, which we multiplied by our own heat capacities. For 19 oxide and nitride films the median was 0.8 too, but that range was 0.5 to 1.6, and it predicted the changes between one laboratory's films no better than assuming none. In–Zn and In–Ga–Zn oxides read 0.45 to 0.75, and no oxide of Hf or Zr could be checked. Other temperatures are nearly unchecked, and the cold values can be much lower still, as Si₃N₄'s was at 100 K.", "cautions": ["Some of these results are doubtful; see the notes after them."], "at_300_k_w_per_m_k": 1.26, "along_x_y_and_z_at_300_k_w_per_m_k": [1.3, 1.23, 1.27], "by_temperature_w_per_m_k": {"100 K": 0.497, "150 K": 0.778, "200 K": 0.989, "250 K": 1.15, "300 K": 1.26, "400 K": 1.42, "500 K": 1.51, "600 K": 1.57}, "notes_on_the_results": {"cautions": ["In this cell, halving or doubling the Gaussian changes the value at 100 K by 12%."]}}, "dielectric_response": {"method": "Perturbation theory in r²SCAN+rVV10 by our DFT code, on a shifted 2×2×2 mesh, with the ions' part from the harmonic modes at Γ. One soft mode can dominate that part in a cell.", "known_error": "These weren't themselves checked against measurements. In 356 oxide cells both constants were a median 2% above those of a method in VASP, whose static constant erred by about 25% against measured oxides. That one was 1.6 to 1.8 times too high for five of nine films with much La or Zr, and only 0.4 to 0.6 of the four highest measured constants, those of Nb₂O₅, SrTa₂O₆, LaLuO₃ and a bismuth borate.", "electronic_dielectric_constant": 3.37, "static_dielectric_constant": 8.81, "mean_born_charges_e": {"Al": 2.78, "N": -2.29, "O": -1.95, "Si": 3.19}}, "run_times": ["r²SCAN+rVV10 relaxation, perturbation theory with a field and Allen–Feldman sums in our DFT code (99 atoms): 340 s on 16 vCPUs (AMD EPYC)."]}